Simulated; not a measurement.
{"formula": "Rb4B9S9", "space_group": "P-1", "property": "band gap under pressure", "method": {"name": "r²SCAN, from cells of slightly less and more volume with the shape and atoms relaxed, at 0 K", "program": "dft", "known_error": "In our tests of r²SCAN on nine mostly stiff crystals without moments, the gap's dE/d ln V was on average 1.0 eV from the measured one and its dE/dP 7 meV per GPa, though a soft crystal's error per GPa can be many times that."}, "notes": ["The remaining notes are on the crystal's structure and ground state.", "The gap in r²SCAN is typically 20 to 30% too narrow, by our tests."], "caution": "Some of these results are doubtful; see the notes after them.", "structure": {"cell": {"a": 10.089, "b": 10.194, "c": 10.687, "alpha": 91.57, "beta": 104.69, "gamma": 109.38}, "sites": [["Rb", "2i", 0.1144, 0.376, 0.1305], ["Rb", "2i", 0.1446, 0.007, 0.3728], ["Rb", "2i", 0.253, 0.6226, 0.4716], ["Rb", "2i", 0.3188, 0.3808, 0.7529], ["B", "2i", 0.135, 0.8179, 0.6862], ["B", "2i", 0.1675, 0.763, 0.1444], ["B", "2i", 0.3315, 0.9667, 0.0179], ["B", "2i", 0.368, 0.8558, 0.9122], ["B", "2i", 0.373, 0.0245, 0.8721], ["B", "2i", 0.4253, 0.2609, 0.2532], ["B", "2i", 0.438, 0.8636, 0.0839], ["B", "2i", 0.4503, 0.1416, 0.0211], ["B", "2i", 0.4902, 0.041, 0.1489], ["S", "2i", 0.0171, 0.2604, 0.4508], ["S", "2i", 0.0231, 0.6593, 0.2033], ["S", "2i", 0.1514, 0.9105, 0.0534], ["S", "2i", 0.2152, 0.7121, 0.7982], ["S", "2i", 0.2209, 0.0121, 0.7246], ["S", "2i", 0.3394, 0.7246, 0.1707], ["S", "2i", 0.4038, 0.3754, 0.3661], ["S", "2i", 0.4057, 0.2915, 0.0794], ["S", "2i", 0.4738, 0.1076, 0.3053]], "relaxed_in": "r²SCAN", "starting_structure": "a measured one from the Crystallography Open Database"}, "values": {"gap_slope_with_pressure_meV_per_GPa": -81.5, "gap_slope_with_log_volume_eV": 1.17, "least_direct_gap_slope_with_log_volume_eV": 0.96, "hydrostatic_bulk_modulus_GPa": 14.4}, "ground_state": {"method": "r²SCAN", "program": "dft", "energy_above_hull_meV_per_atom": 0, "band_gap_eV": 3.43, "magnetic_order": "none"}, "notes_on_the_results": {"notes": ["With 2% less and more volume (steps of 0.02 in ln V), and the shape and atoms relaxed, the pressure changes by +0.31 and −0.27 GPa, which is a bulk modulus of 14.4 GPa. Each 1% of volume changes a by 0.23%, b by 0.36% and c by 0.56%, and the angles too.", "The r²SCAN gap changes by −24 meV when squeezed and by +23 meV when stretched, so dE/d ln V is 1.17 eV and dE/dP is −81.5 meV per GPa.", "The least direct gap changes by −23 meV when squeezed and by +15 meV when stretched, so its dE/d ln V is 0.96 eV and its dE/dP is −66.9 meV per GPa. The two sides differ, so that slope is rough.", "A slope of under 1 eV in the volume is within the method's error, so even its sign is unsure."]}, "run_times": {"this_property": ["r²SCAN relaxation in a fixed cell, 11 runs (44 atoms, 48 k-points): from 28 s (3 steps) to 3.5 min (6 steps) on 16 vCPUs, summing to 18 min.", "r²SCAN single point with band energies, 3 runs (44 atoms): from 31 s (18 k-points, bands at 74 k-points) to 90 s (18 k-points, bands at 73 k-points) on 16 vCPUs, summing to 3.0 min.", "Together these used 5.6 vCPU-hours."]}}